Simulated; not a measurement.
{"formula": "ScPdSb", "space_group": "F-43m", "property": "point defect", "of": {"defect": "O on Sb's site"}, "method": {"name": "HSE06 supercell at one k-point, with the atoms held where r²SCAN left them after a search in PBEsol, and corrected for its size", "program": "VASP 6.6.1, with our DFT code for the band gap and the permittivities, our DFT code for the step to the valence-band top, and pydefect 0.10.1 for the correction", "known_error": "Twenty donors' levels were 0.13 eV from measured ones on average, but the eight deeper than 0.1 eV were 0.3 off and the worst 1.2. Any check of this hybrid's levels against measurement, here or in the notes, used r²SCAN's step from the supercell's highest filled level to the valence-band top. None was repeated with the hybrid's own step, which is used here. That step is calculated in our DFT code, and is taken to be the same in VASP."}, "notes": ["Only the nearest neighbours are listed, so longer bonds may be left out.", "A shallow level's depth isn't the hybrid's own, since the model takes its mass and permittivity from the study in r²SCAN."], "caution": "Some of these results are doubtful; see the notes after them.", "values": {"host_band_gap_eV": 0.47, "stable_charges": [0, -1], "further_charges_may_be_stable": true, "transition_levels": [{"charges": "0/-1", "above_valence_band_eV": 0.02, "below_conduction_band_eV": 0.45, "kind": "shallow acceptor"}]}, "structure": {"cell": {"a": 6.342}, "sites": [["Sc", "4a", 0, 0, 0], ["Pd", "4c", 0.25, 0.25, 0.25], ["Sb", "4b", 0.5, 0.5, 0.5]], "relaxed_in": "r²SCAN", "starting_structure": "a calculated one from the Materials Project"}, "ground_state": {"method": "r²SCAN", "program": "our DFT code", "energy_above_hull_meV_per_atom": 0, "magnetic_order": "none"}, "notes_on_the_results": {"notes": ["Charges from +1 to −3 were calculated, in a supercell of 48 atoms whose images lie 11.0 Å apart. There, at one mean-value k-point, away from Γ, VASP relaxed 22 defect structures with PBEsol, and then, with r²SCAN, the best at each charge that the defect held. A relaxation stops, often at its first step in the second functional, once it is predicted to gain under 4 meV more in the first or 8 meV in the second, and that gain is counted. One that runs out of steps may have up to 50 meV left. The size correction (after Kumagai and Oba) uses a static permittivity of 19.4.", "VASP then ran HSE06 on five of the defect's structures and on the perfect cell, with the atoms held. Those are the states that were stable in r²SCAN or might become so, and the hybrid hasn't tested any other charge. The valence-band top is the perfect cell's highest level, moved by HSE06's own step from its k-point to the true top, and the gap of 0.5 eV is HSE06's by our DFT code. These values leave out spin–orbit coupling, which narrows the ground state's gap by 0.06 eV. The step from the perfect cell's highest filled level to the valence-band top is 0.63 eV, by two HSE06 runs in our DFT code on r²SCAN's structures: the perfect supercell at its one k-point, and the crystal's own cell on a k-mesh. Having only one k-point shifts that level, usually downwards through the exact exchange, and counting the step from it cancels that error.", "A carrier is widely spread in the hybrid. In so small a cell its exchange with itself and the size correction then make its level too deep, so that isn't settled.", "A charge of −2 isn't counted, since its last carriers are probably the band's own, which only so small a cell holds near the defect.", "As the Fermi level rises through the gap, the defect's charge seems to go from 0 to −1, then −2. (0/−1) is shallow: no deeper state of its hole was found, and a hydrogen-like model with a calculated band mass of 0.56 free-electron masses binds it by roughly 0.02 eV. (−1/−2) isn't settled, and came out 0.42 eV above the valence-band top and 0.05 eV below the conduction-band bottom. No positive state was found to be stable in the gap (though the crossing (+1/−1) lies only 0.15 eV inside the valence band).", "Counting from the valence-band top, the study from r²SCAN's energies, in the same gap, has (0/−1) shallow, about 0.02 eV from the valence-band top by a hydrogen-like model.", "At a charge of −1, it has 3 Sc at 2.03 to 2.08 Å and 1 Pd at 2.87 Å, where Sb had 4 Pd at 2.75 Å and 6 Sc at 3.17 Å (of which 3 Sc are now 4.29 to 4.37 Å away and 3 Pd are now 3.01 to 4.30 Å away), and lies 1.6 Å off the site. At a charge of −2, with one unpaired electron and 46% of the atoms' spin on two Sc and one Pd, it has 3 Sc at 1.99 to 2.08 Å and 1 Pd at 2.90 Å, where Sb had 4 Pd at 2.75 Å and 6 Sc at 3.17 Å (of which 3 Sc are now 4.31 to 4.41 Å away and 3 Pd are now 3.03 to 4.40 Å away), and lies 1.7 Å off the site.", "At a charge of −2 a carrier has a wide orbital, which in so small a cell gains up to 0.13 eV too much by exchange with itself, so it may be bound that much less.", "This method can miss carriers that trap themselves on low-spin Co in its oxides, so it may miss one on Pd here, and a shallow level may in truth be deep. That near the conduction-band bottom, and at so high a charge, (−1/−2) may not lie in the gap at all, given the error of the correction for the cell's size.", "The remaining notes are on the crystal's structure and ground state.", "Without spin–orbit coupling, a narrow gap in r²SCAN of a compound of Sb, Te, Hg or Tl can be too wide as well as too narrow."]}, "run_times": {"this_property": ["Our DFT code, r²SCAN single point (3 atoms, 5×5×5 k-mesh): 5 s on 4 vCPUs (AMD EPYC).", "Our DFT code, HSE06 single point with band energies (3 atoms, 6×6×6 k-mesh, bands at 1 k-point): 17 s on 16 vCPUs (AMD EPYC).", "Our DFT code, r²SCAN single point with band energies (3 atoms, 7×7×7 k-mesh, bands at 4 k-points): 6 s on 4 vCPUs (AMD EPYC).", "Our DFT code, r²SCAN DFPT Γ-point phonons, permittivity and Born charges with their ground state (3 atoms, 7×7×7 k-mesh, further k-points of its own for the field's response): 25 s on 4 vCPUs (AMD EPYC).", "pydefect, finite-size charge corrections, 30 runs: 2 to 3 s each on 4 vCPUs, summing to 65 s.", "Our DFT code, HSE06 single point of the perfect supercell for the step to the valence-band top (48 atoms, 1 k-point): 14 s on 16 vCPUs (Intel Xeon).", "Our DFT code, HSE06 single point with band edges for the step to the valence-band top (3 atoms, 392 k-points): 8 s on 16 vCPUs (Intel Xeon).", "Its runs, timed or not, include those on the perfect crystal, and the semilocal search for the defect's structures."]}}